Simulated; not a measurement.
{"formula": "K4Cu3F10", "space_group": "I4/mmm", "property": "electric field gradients and quadrupole couplings", "method": {"name": "r²SCAN+U (U = 3 eV on Cu)", "program": "dft", "known_error": "In our tests on 74 crystals, none a known magnet or with a U, 83 quadrupole couplings lay typically 10% from the measured ones, but small ones can be far off, and in four salts with nearly degenerate d orbitals Fe's Mössbauer splittings were mostly 1.6 to 3 times too large."}, "notes": ["The gradients are for atoms at rest. Vzz is the tensor's principal value of largest size. A coupling is the size of eQVzz/h, for the isotope's tabulated quadrupole moment Q (Stone, IAEA, INDC(NDS)-0833, 2021). A site's number counts its element's sites in the structure's order.", "The remaining notes are on the crystal's structure and ground state.", "In our tests on five chlorides and bromides, the gap in r²SCAN with a U was up to 1.5 eV too narrow. We have tested no fluoride, whose gap may be several eV too narrow.", "r²SCAN+U can choose the wrong magnetic order, or give one to a crystal that really has none."], "caution": "The crystal's structure or ground state is in some doubt; see the notes after the results.", "values": {"sites": {"K1": {"Vzz_1e21_V_per_m2": -1.01, "asymmetry": 0.04, "isotope": "39K", "quadrupole_coupling_size_MHz": 1.47, "highest_NQR_line_MHz": 0.733}, "K2": {"Vzz_1e21_V_per_m2": 0.139, "asymmetry": 0.62, "isotope": "39K", "quadrupole_coupling_size_MHz": 0.203, "highest_NQR_line_MHz": 0.108}, "Cu1": {"Vzz_1e21_V_per_m2": 31.8, "asymmetry": 0.1, "Vzz_axis": "along c (towards a neighbouring F)", "isotope": "63Cu", "quadrupole_coupling_size_MHz": 169, "highest_NQR_line_MHz": 84.6}, "Cu2": {"Vzz_1e21_V_per_m2": 30.1, "asymmetry": 0.1, "Vzz_axis": "along c (towards a neighbouring F)", "isotope": "63Cu", "quadrupole_coupling_size_MHz": 160, "highest_NQR_line_MHz": 80.3}, "F1": {"Vzz_1e21_V_per_m2": 9.35, "asymmetry": 0.05}, "F2": {"Vzz_1e21_V_per_m2": 14.6, "asymmetry": 0.0}, "F3": {"Vzz_1e21_V_per_m2": 8.53, "asymmetry": 0.01}, "F4": {"Vzz_1e21_V_per_m2": 8.92, "asymmetry": 0.07}}}, "structure": {"cell": {"a": 4.137, "c": 27.82}, "sites": [["K", "4e", 0, 0, 0.3004], ["K", "4e", 0, 0, 0.4323], ["Cu", "2a", 0, 0, 0], ["Cu", "4e", 0, 0, 0.1381], ["F", "4c", 0, 0.5, 0], ["F", "4e", 0, 0, 0.0688], ["F", "4e", 0, 0, 0.2062], ["F", "8g", 0, 0.5, 0.1367]], "relaxed_in": "r²SCAN+U (U = 3 eV on Cu)", "starting_structure": "a calculated one from the Alexandria database"}, "ground_state": {"method": "r²SCAN+U", "program": "dft", "energy_above_hull_meV_per_atom": 21, "magnetic_order": "antiferromagnetic"}, "notes_on_the_results": {"notes": ["By Löwdin's projections, Cu1's d orbitals hold 9.14 electrons, and dxy + dx²−y² − (dxz + dyz)/2 − dz² is +0.81, with z along the axis of Vzz; Cu2's d orbitals hold 9.15 electrons, and dxy + dx²−y² − (dxz + dyz)/2 − dz² is +0.80, with z along the axis of Vzz. These counts move charge from anions to cations, so they compare only between sites with like neighbours, and to about 0.03 electron. A positive imbalance makes Vzz more positive, but uneven p orbitals, which aren't counted, often outweigh it.", "The gradients are those of the magnetic state, whose order, uneven filling of the orbitals or slight distortion can give a site a gradient or an asymmetry that the structure's symmetry forbids. Where it makes a site's atoms differ, the largest is given. Vzz runs from +8.76 to +9.35 at F1 and from +8.32 to +8.92 at F4. An NQR line leaves out the hyperfine field of that order, which would split it.", "The remaining notes are on the crystal's structure and ground state.", "Learned potentials relaxed some other structures of this formula and put them higher, and DFT didn't calculate them, so one may still be lower.", "In its magnetic order, a distortion strains the crystal by up to 0.4%, which is averaged out in the structure that is given.", "The electrons with a U may settle in several states, and this is the lowest that a search found in this cell."]}, "run_times": {"this_property": ["r²SCAN+U single point with electric field gradients (34 atoms, 196 k-points, spin-polarised): 80 s on 16 vCPUs (Intel Xeon).", "r²SCAN+U single point (34 atoms, 196 k-points, spin-polarised): 1.9 min on 16 vCPUs (Intel Xeon).", "Together these used 52 vCPU-minutes."]}}